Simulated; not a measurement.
{"formula": "Ba3Zn6Si4TeO20", "space_group": "C2/m", "property": "Bader charges", "method": {"name": "r²SCAN, with Bader's analysis of the density", "program": "our DFT code", "known_error": "In our tests on over 100 crystals, our DFT code's and VASP's mean charges of an element differed by 0.01 e in the median, and by about 0.3 e at most, in perchlorates, where our DFT code's match a calculation with all the electrons."}, "notes": ["Sites are numbered by element in the order of the structure's list, and are given only where an element's atoms differ by 0.05 e or more.", "A Bader charge is not an oxidation state: in a salt it's usually smaller, and in an alloy it also counts how the atoms share the space.", "Our own script averages the atoms' charges, and gives any maximum of the density on a bond between two like atoms of a non-metal or metalloid to those atoms.", "The values leave out spin–orbit coupling.", "The remaining notes are on the crystal's structure and ground state.", "The gap in r²SCAN is typically 20 to 30% too narrow, by our tests."], "structure": {"cell": {"a": 15.968, "b": 11.499, "c": 5.139, "beta": 107.24}, "sites": [["Ba", "2a", 0, 0, 0], ["Ba", "4i", 0.2873, 0, 0.2514], ["Zn", "4h", 0, 0.3444, 0.5], ["Zn", "8j", 0.1435, 0.2798, 0.1717], ["Si", "8j", 0.1498, 0.131, 0.6575], ["Te", "2b", 0, 0.5, 0], ["O", "4i", 0.1101, 0, 0.5346], ["O", "4i", 0.4298, 0, 0.633], ["O", "8j", 0.0707, 0.3818, 0.8931], ["O", "8j", 0.09, 0.2258, 0.4488], ["O", "8j", 0.141, 0.1362, 0.9639], ["O", "8j", 0.2493, 0.3657, 0.3406]], "relaxed_in": "r²SCAN", "starting_structure": "a calculated one from the Materials Project"}, "values": {"mean_charges_e": {"Ba": 1.67, "Zn": 1.36, "Si": 3.3, "Te": 3.44, "O": -1.49}, "charges_of_unlike_sites_e": {"Zn1": 1.4, "Zn2": 1.35, "O1": -1.69, "O2": -1.3, "O3": -1.29, "O4": -1.54, "O5": -1.57, "O6": -1.57}, "mean_basin_volumes_Å3": {"Ba": 24.7, "Zn": 10.1, "Si": 2.9, "Te": 8.3, "O": 14.8}}, "ground_state": {"method": "r²SCAN", "program": "our DFT code", "energy_above_hull_meV_per_atom": 0, "magnetic_order": "none"}, "run_times": {"this_property": ["Our DFT code, r²SCAN single point with Bader charges (34 atoms, 96 k-points): 33 s on 16 vCPUs (AMD EPYC)."]}}